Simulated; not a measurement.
{"formula": "Ag2CdGeTe2Se2", "space_group": "C2", "property": "point defect", "of": {"defect": "Al on Ge's site"}, "method": {"name": "r²SCAN+rVV10 supercell at one k-point, searched from several starting structures in PBEsol, corrected for its size, and set against HSE06's band edges", "program": "VASP 6.6.1, with our DFT code for the band edges and the permittivity, and pydefect 0.10.1 for the correction", "known_error": "Twenty-four acceptors' levels were 0.26 eV from measured ones on average, and mostly too deep; formation energies were 0.5 eV off for Schottky and Frenkel pairs, nearly all in halides, and a like calculation of neutral oxygen vacancies was 0.8 eV off."}, "notes": ["Charges from +1 to −1 were calculated, in a supercell of 48 atoms whose images lie 11.5 Å apart. There, at one mean-value k-point, away from Γ, VASP relaxed eight defect structures with PBEsol, and then, with r²SCAN+rVV10, the best at each charge that the defect held. A relaxation stops, often at its first step in the second functional, once it is predicted to gain under 4 meV more in the first or 8 meV in the second, and that gain is counted. One that runs out of steps may have up to 50 meV left. The size correction (after Kumagai and Oba) uses a static permittivity of 11.1 to 12.1 by axis, from our DFT code's perturbation theory with r²SCAN. That functional gives this crystal a direct gap of only 0.35 eV, so the permittivity is a rough one, from a coarse k-mesh that avoids the points of high symmetry.", "Only the nearest neighbours are listed, so longer bonds may be left out.", "The remaining notes are on the crystal's structure and ground state.", "The ground state's two gaps alone don't show whether spin–orbit coupling has inverted the bands.", "r²SCAN+rVV10 puts Cu's and Ag's filled d levels too high, so such a compound's gap is typically 0.6 to 1.1 eV too narrow, and can close.", "With spin–orbit coupling a gap in r²SCAN+rVV10 is usually too narrow, unless the bands are inverted, so it needn't be nearer the real one than the gap without."], "caution": "Some of these results are doubtful; see the notes after them.", "structure": {"cell": {"a": 13.625, "b": 6.096, "c": 6.067, "beta": 115.02}, "sites": [["Ag", "4c", 0.2481, 0, 0.2837], ["Cd", "2a", 0, 0.5347, 0], ["Ge", "2b", 0, 0.0522, 0.5], ["Te", "4c", 0.1307, 0.7986, 0.8459], ["Se", "4c", 0.114, 0.2608, 0.3693]], "relaxed_in": "r²SCAN+rVV10", "starting_structure": "a calculated one from the Open Quantum Materials Database"}, "values": {"host_band_gap_eV": 0.8, "stable_charges": [0, -1], "transition_levels": [{"charges": "0/-1", "above_valence_band_eV": 0.05, "below_conduction_band_eV": 0.74, "kind": "shallow acceptor"}], "formation_energy_with_fermi_level_at_valence_band_top_eV": {"0": 1.0, "-1": 1.06}, "formation_energy_with_fermi_level_in_mid_gap_eV": 0.66, "growth_for_these_energies": {"favours_the_defect": "most", "chemical_potentials_from_elements_at_0_K_eV": {"Al": -2.0, "Ge": -0.14}, "in_equilibrium_with": ["the phases into which the crystal would decompose, in its place", "elemental Te", "solid GeTe from Alexandria", "solid Cd₂GeSe₄ (structure by analogy)", "solid CdSe from the Materials Project", "solid CdAl₂Se₄ from the Materials Project"]}}, "ground_state": {"method": "r²SCAN+rVV10", "program": "our DFT code", "energy_above_hull_meV_per_atom": 34, "magnetic_order": "none"}, "notes_on_the_results": {"notes": ["Aligned by the mean electrostatic potential, HSE06's valence-band top lies 0.31 eV below r²SCAN+rVV10's, and its conduction-band bottom 0.18 eV above r²SCAN+rVV10's, whose gap is 0.31 eV with the supercell's settings. These values leave out spin–orbit coupling, which narrows the ground state's gap by 0.11 eV. Unless it is said below, a deep level stays put while those edges move, so its depth changes by that edge's shift.", "The level (0/−1) is shallow: no deeper state of its hole was found by a search that began in PBEsol, and a hydrogen-like model with a calculated band mass of 0.52 free-electron masses binds it by roughly 0.054 eV.", "At a charge of −1, it has 2 Se at 2.37 Å and 2 Te at 2.62 Å, where Ge had 2 Se at 2.39 Å and 2 Te at 2.61 Å.", "These energies put the crystal 34 meV per atom above its competing phases of other formulas, so it is taken as level with them, which narrows the chemical potentials' range or fixes them."]}, "run_times": {"this_property": ["Our DFT code, r²SCAN single point, 2 runs (8 atoms): 8 s (48 k-points) and 28 s (180 k-points) on 4 vCPUs (Intel Xeon 6975P-C).", "Our DFT code, r²SCAN single point with band energies, 2 runs (8 atoms, 96 k-points): 15 s (bands at 5 k-points) and 68 s (bands at 185 k-points) on 4 vCPUs (Intel Xeon 6975P-C).", "Our DFT code, HSE06 single point with band energies (8 atoms, 75 k-points, bands at 2 k-points): 2.5 min on 16 vCPUs (AMD EPYC).", "Our DFT code, HSE06 single point (8 atoms, 75 k-points): 2.0 min on 16 vCPUs (AMD EPYC).", "Our DFT code, r²SCAN single point with band energies (8 atoms, 75 k-points, bands at 4 k-points): 16 s on 4 vCPUs (AMD EPYC).", "Our DFT code, r²SCAN DFPT permittivity and Born charges with their ground state (8 atoms, 32 k-points): 2.2 min on 16 vCPUs (AMD EPYC).", "Our DFT code, r²SCAN DFPT Γ-point phonons with their ground state (8 atoms, 32 k-points): 26 s on 16 vCPUs (AMD EPYC).", "pydefect, finite-size charge corrections, 7 runs: 2 to 3 s each on 4 vCPUs (AMD EPYC), summing to 15 s.", "Its runs, timed or not, include those on the perfect crystal, and any on an element, but not those behind its hull of competing phases."]}}